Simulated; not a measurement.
{"formula": "TlCaSeCl", "space_group": "R3m", "property": "spin–orbit splittings at the band edges", "method": {"name": "r²SCAN with spin–orbit coupling", "program": "dft", "known_error": "In our tests on 11 semiconductors with no atom heavier than tellurium, r²SCAN's split-off energies were typically 5% under the measured ones (in Carrier and Wei, arXiv:cond-mat/0403409), while its gaps are usually too narrow, and its spin splittings have had only one test against measurement (Sakano et al., arXiv:1205.3005)."}, "notes": ["The bands, and so the gap, were made self-consistent with spin–orbit coupling, with no atom moved.", "Coordinates of k are in the reciprocal axes of the conventional cell.", "The remaining notes are on the crystal's structure and ground state.", "Without spin–orbit coupling, the gap in r²SCAN+rVV10 of a halide of Tl or Pb is typically about 10% too narrow.", "With spin–orbit coupling a gap in r²SCAN+rVV10 is usually too narrow, so it needn't be nearer the real one than the gap without."], "values": {"r²SCAN_gap_without_the_coupling_eV": 2.77, "r²SCAN_gap_with_the_coupling_eV": 2.59, "valence_top_at": "near k = (0.01, 0, 1.47)", "conduction_bottom_at": "near k = (0.44, 0, 0.28)", "valence_spin_splitting_meV": 5, "valence_spin_splitting_coefficient_α_eV_Å": 0.16, "conduction_spin_splitting_meV": 100, "conduction_spin_splitting_coefficient_α_eV_Å": 0.52}, "structure": {"cell": {"a": 4.151, "c": 23.523}, "sites": [["Tl", "3a", 0, 0, 0], ["Ca", "3a", 0, 0, 0.1835], ["Se", "3a", 0, 0, 0.5859], ["Cl", "3a", 0, 0, 0.7876]], "relaxed_in": "r²SCAN+rVV10", "starting_structure": "a calculated one from the Alexandria database"}, "ground_state": {"method": "r²SCAN+rVV10", "program": "dft", "energy_above_hull_meV_per_atom": 21, "magnetic_order": "none"}, "notes_on_the_results": {"notes": ["Without the coupling, the valence edge at the zone-boundary point k = (0, 0, 1.5) has three levels within 343 meV. With it, the second pair of levels there lies 289 meV lower than the first, and the third 589 meV lower. The closest fit to one threefold level has a split-off energy of 371 meV. That doesn't count as a value, since levels so far apart may be unrelated, and fit by chance.", "Without the coupling, the conduction edge isn't a threefold level that lies clear of the other bands, so it gets no split-off energy.", "Spins at the valence edge: the band's two branches lie 5.0 meV apart. The edge lies 0.018 Å⁻¹ from the zone-boundary point k = (0, 0, 1.5), where time reversal makes them meet, and 1.1 meV higher than the band there. Near that point they part by 2αk, with a linear coefficient α of 0.16 eV Å across [0 0 1] and next to nothing along it. The spins circle round the point at right angles to k, in Rashba's pattern. Their component along any one axis makes up at most 50% of their squared length, with each direction of k weighted by its splitting squared. Rashba's pattern makes up 100% of the spins' squared length, with the same weights.", "Spins at the conduction edge: the band's two branches lie 102 meV apart. The edge lies 0.114 Å⁻¹ from the zone-boundary point k = (0.5, 0, 0.5), where time reversal makes them meet, and 27 meV lower than the band there. Near that point they part by 2αk, with a linear coefficient α of 0.52 eV Å across [0 0 1] and next to nothing along it. The spins mix Rashba's pattern with Dresselhaus's. Their component along any one axis makes up at most 53% of their squared length, with each direction of k weighted by its splitting squared. The points that are equivalent to it, or nearly, have other axes, and over them all the share is 46%. Rashba's pattern makes up 44% of the spins' squared length, with the same weights."]}, "run_times": {"this_property": ["r²SCAN single point, 2 runs (4 atoms): 6 s (100 k-points) and 8 s (392 k-points) on 4 vCPUs (AMD EPYC).", "r²SCAN single point with band energies, 2 runs (4 atoms, 100 k-points): 8 s (bands at 26 k-points) and 10 s (bands at 68 k-points) on 4 vCPUs (AMD EPYC).", "r²SCAN+SOC single point with band energies (4 atoms, 100 k-points, with a search for the band edges over many further k-points): 8 s on 16 vCPUs (AMD EPYC).", "Together these used 4.3 vCPU-minutes."]}}